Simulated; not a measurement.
{"formula": "C6H6N9Na3O3", "space_group": "P-62c", "property": "effective masses", "method": {"name": "r²SCAN+rVV10 without spin–orbit coupling or phonons, as the bare bands' conductivity masses, averaged over each edge's carriers at 300 K", "program": "The DFT code and BoltzTraP2 26.3.1"}, "notes": ["A carrier's mass is the harmonic mean over directions.", "The distance to the next band is the least at one k-point, among the states within 0.1 eV of the edge.", "Values are capped at 50 mₑ. A heavier mass is only rough, and the interpolation's noise can make it far too light.", "The remaining notes are on the crystal's structure and ground state.", "The gap in r²SCAN+rVV10 is typically 20 to 30% too narrow, by our tests."], "caution": "Some of these results are doubtful; see the notes after them.", "values": {"electron_mass_mₑ": 13, "electron_masses_by_direction_mₑ": {"in the ab plane": 29, "along c": 6.0}, "electron_density_of_states_mass_mₑ": 15, "effective_density_of_conduction_states_at_300_K_per_cm3": 1.5e+21, "conduction_bottom_at": "Γ", "distance_to_the_next_conduction_band_eV": 0.0, "hole_mass_mₑ": 13, "hole_masses_by_direction_mₑ": {"in the ab plane": "over 50", "along c": 4.8}, "hole_density_of_states_mass_mₑ": 13, "effective_density_of_valence_states_at_300_K_per_cm3": 1.1e+21, "valence_top_at": "K", "distance_to_the_next_valence_band_eV": 0.01}, "structure": {"cell": {"a": 10.169, "c": 6.396}, "sites": [["Na", "6g", 0.4052, 0, 0], ["C", "6h", 0.0615, 0.1485, 0.25], ["C", "6h", 0.1247, 0.7359, 0.25], ["O", "6h", 0.464, 0.2016, 0.25], ["N", "6h", 0.0838, 0.6059, 0.25], ["N", "6h", 0.118, 0.301, 0.25], ["N", "6h", 0.155, 0.0909, 0.25], ["H", "6h", 0.3564, 0.1785, 0.25], ["H", "6h", 0.5228, 0.3112, 0.25]], "relaxed_in": "r²SCAN+rVV10", "starting_structure": "a calculated one from the Materials Project"}, "ground_state": {"method": "r²SCAN+rVV10", "program": "dft", "energy_above_hull_meV_per_atom": 117, "magnetic_order": "none"}, "notes_on_the_results": {"notes": ["The conduction band comes within 0.02 eV of its bottom at M too.", "Two bands meet at the conduction bottom, to within 5 meV.", "The valence band comes within 0.02 eV of its top at M too.", "Holes, whose edge lies at K: 98 mₑ in the ab plane and 4.84 along c, with a harmonic mean of 13.2. Their band comes within 0.02 eV of that edge at M, where the gap counts as direct. Their density-of-states mass, with all bands and valleys, is 12.7 mₑ. At the edge's own wavevector, the next band lies 0.07 eV lower. Among the states within 0.1 eV of the edge, that vertical distance falls to about 0.01 eV.", "HSE06 puts the valence top at Γ, so the holes' masses may differ from these."], "on_the_method": {"known_error": "We have no test on bands as narrow as its electrons' and holes', whose masses depend strongly on the functional, and whose real carriers often hop as small polarons."}}, "run_times": {"this_property": ["r²SCAN+rVV10 single point with band energies, 6 runs (54 atoms, 36 k-points): from 11 s (bands at 1 k-point) to 2.1 min (bands at 320 k-points) on 16 vCPUs (AMD EPYC), summing to 5.8 min.", "BoltzTraP2, band interpolation and Boltzmann transport (54 atoms, 10 bands, 123 irreducible k-points): 4 s on 4 vCPUs (Intel Xeon).", "Together these used 94 vCPU-minutes."]}}